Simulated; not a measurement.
{"formula": "Sc5TaRu6", "space_group": "Cmmm", "property": "Mössbauer parameters", "of": {"nucleus": "99Ru"}, "method": {"name": "r²SCAN", "program": "dft", "known_error": "In our tests its isomer shifts missed 11 measured ones by 0.06 mm/s on average, of a range of 1.9."}, "notes": ["The parameters are for atoms at rest. Velocities are for the γ ray of 89.4 keV. The coupling is eQVzz, for the excited level's tabulated quadrupole moment Q of +231 mb (Stone, IAEA, INDC(NDS)-0833, 2021). A site's number counts its element's sites in the structure's order.", "The isomer shift is against Ru metal, from the density at the nucleus by a straight line that is fitted to the measured shifts of 11 sites. Four of those are complex ions, which we calculated in salts of our own choice. We haven't compared this nucleus's calculated couplings with measured ones.", "Spin–orbit coupling is left out, which can move the gradients at and beside Ta. In our tests it moved some heavy elements' by next to nothing, and Bi's in Bi₂Se₃ by over half."], "caution": "Some of these results are doubtful; see the notes after them.", "structure": {"cell": {"a": 4.503, "b": 13.498, "c": 6.371}, "sites": [["Sc", "2a", 0, 0, 0], ["Sc", "4i", 0, 0.3335, 0], ["Sc", "4j", 0, 0.3323, 0.5], ["Ta", "2d", 0, 0, 0.5], ["Ru", "4l", 0, 0.5, 0.2598], ["Ru", "8n", 0, 0.1623, 0.2548]], "relaxed_in": "r²SCAN", "starting_structure": "a calculated one from the Alexandria database"}, "values": {"sites": {"Ru1": {"isomer_shift_mm_per_s": -0.09, "quadrupole_coupling_mm_per_s": -0.06, "Vzz_1e21_V_per_m2": -0.82, "asymmetry": 0.26, "Vzz_axis": "along a"}, "Ru2": {"isomer_shift_mm_per_s": -0.09, "quadrupole_coupling_mm_per_s": 0.02}}, "mean_isomer_shift_mm_per_s": -0.09}, "ground_state": {"method": "r²SCAN", "program": "dft", "energy_above_hull_meV_per_atom": 0, "magnetic_order": "none"}, "notes_on_the_results": {"notes": ["At Ru1, a coarser mesh of k-points changes the quadrupole coupling by 0.01 mm/s.", "At Ru2, a coarser mesh of k-points changes the quadrupole coupling by 0.01 mm/s.", "So its gradient, in 10²¹ V/m², isn't given as a value: Vzz = +0.23 towards a neighbouring Sc and η = 0.78.", "By Löwdin's projections, Ru1's d orbitals hold 7.53 electrons, and dxy + dx²−y² − (dxz + dyz)/2 − dz² is +0.08, with z along the axis of Vzz; Ru2's d orbitals hold 7.58 electrons, and dxy + dx²−y² − (dxz + dyz)/2 − dz² is −0.04, with z along the axis of Vzz. These counts move charge from anions to cations, so they compare only between sites with like neighbours, and to about 0.03 electron. A positive imbalance makes Vzz more positive, but uneven p orbitals, which aren't counted, often outweigh it."]}, "run_times": {"this_property": ["r²SCAN single point with electric field gradients, 2 runs (12 atoms): 9 s (480 k-points) and 15 s (960 k-points) on 16 vCPUs (AMD EPYC).", "r²SCAN single point (12 atoms, 480 k-points): 14 s on 16 vCPUs (AMD EPYC).", "Together these used 10 vCPU-minutes."]}}